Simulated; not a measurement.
{"formula": "PbMn(PO4)2", "space_group": "C2/m", "property": "relaxed structure and formation energy", "method": {"name": "r²SCAN+U (U = 1.7 eV on Mn)", "program": "dft", "known_error": "On oxides and halides with a U in our tests, it missed measured formation enthalpies by 0.03 eV per atom and volumes by 1% on average. Its competing phases and elements may have used any of our builds. Put on one zero, their energies agreed within 0.13 meV per atom in nine of ten, but about one magnetic run in fifty ended in another state."}, "notes": ["A learned potential took the relaxation's first steps, and DFT finished it. No distortion of lower symmetry was looked for, except any that an order of spins or orbitals brings, so the crystal may be unstable against one.", "The values with spin–orbit coupling rest on a further run, with no atom moved and the spins started along c. All the others leave it out. In our tests on four compounds of Pb, formation energies lay 0.12 eV per atom below measured enthalpies on average without the coupling, and 0.03 below with it.", "The hull is built from a list of measured and predicted phases of these elements, in the same method. Most of those were relaxed by a learned potential and then loosely by DFT, which in a few left the potential's cell as it was.", "The energies of the metals with a U, and of O₂, F₂ and Cl₂, each have a shift that is fitted to measured formation enthalpies.", "A label such as O1 counts that element's sites, in the structure's order.", "The formation energy is relative to fcc Pb, Mn's fitted energy, black P (measured enthalpies usually start from red P or else from white P, which lies higher) and O₂'s fitted energy.", "Our list of phases has no other structure of this formula, so none was compared.", "Its gap is called direct or indirect in the zone of the magnetic cell, which is twice as large as the crystal's primitive cell and folds its bands.", "In our tests on oxides, the gap in r²SCAN with a U missed measured ones by 0.5 eV on average, and was about as often too wide as too narrow.", "r²SCAN+U can choose the wrong magnetic order, or give one to a crystal that really has none."], "values": {"formation_energy_eV_per_atom": -2.209, "energy_above_hull_meV_per_atom": 0, "band_gap_eV": 2.1, "gap_is_direct": false, "least_direct_gap_eV": 2.14, "density_g_per_cm3": 5.03, "volume_Å3_per_atom": 12.43, "magnetic_order": "antiferromagnetic", "kind_of_order_is_decided_in_this_method": true, "net_moment_μB_per_formula_unit": 0.0, "formation_energy_with_spin_orbit_eV_per_atom": -2.177, "band_gap_with_spin_orbit_eV": 2.09, "dimensions_of_bonding": 3, "is_polar": false, "nearest_neighbours_Å": {"P–O": 1.51, "Mn–O": 1.85, "Pb–O": 2.61}, "neighbours": {"Pb": "10 O (2 at 2.61, 4 at 2.65 and 4 at 3.05 Å)", "Mn": "6 O (2 at 1.85 and 4 at 1.90 Å) [MnO₆ octahedron, angles 86 to 94°]", "P": "4 O (1 at 1.51, 1 at 1.52 and 2 at 1.56 Å)", "O1": "1 P at 1.52 Å and 1 Mn at 1.85 Å (P–O–Mn 141°)", "O2": "1 P at 1.51 Å and 3 Pb (1 at 2.61 and 2 at 3.05 Å)", "O3": "1 P at 1.56 Å, 1 Mn at 1.90 Å (P–O–Mn 134°) and 1 Pb at 2.65 Å"}, "shortest_distances_of_other_pairs_Å": {"Pb–Mn": 3.69}, "lowest_mixture_of_other_formulas": [{"formula": "PbMn2(P2O7)2", "space_group": "P-1", "share_of_atoms": 0.583, "formation_energy_eV_per_atom": -2.33, "structure_is_by_analogy": true}, {"formula": "Pb2P2O7", "space_group": "P-1", "share_of_atoms": 0.306, "formation_energy_eV_per_atom": -2.235, "structure_is_from": "the Materials Project"}, {"formula": "MnO2", "space_group": "P4_2/mnm", "share_of_atoms": 0.083, "formation_energy_eV_per_atom": -1.836, "structure_is_from": "the Materials Project"}, {"formula": "O2", "share_of_atoms": 0.028}], "energy_above_that_mixture_meV_per_atom": -14}, "structure": {"cell": {"a": 7.904, "b": 5.127, "c": 7.376, "beta": 93.91}, "sites": [["Pb", "2a", 0, 0, 0], ["Mn", "2c", 0, 0, 0.5], ["P", "4i", 0.3672, 0, 0.7048], ["O", "4i", 0.2324, 0, 0.547], ["O", "4i", 0.309, 0, 0.8957], ["O", "8j", 0.0186, 0.2541, 0.3143]], "relaxed_in": "r²SCAN+U (U = 1.7 eV on Mn)", "before_relaxation": {"source": "a calculated one, made by putting other elements into a structure from the Materials Project or the Crystallography Open Database and relaxing it with the learned potential PET-OMat", "space_group": "C2/m", "cell": {"a": 8.081, "b": 5.201, "c": 7.458, "beta": 92.66}, "sites": [["Pb", "2a", 0, 0, 0], ["Mn", "2c", 0, 0, 0.5], ["P", "4i", 0.3616, 0, 0.706], ["O", "4i", 0.2301, 0, 0.5509], ["O", "4i", 0.3032, 0, 0.8975], ["O", "8j", 0.0254, 0.255, 0.3128]]}}, "notes_on_the_results": {"notes": ["Through its 10 O, Pb shares edges with 6 Pb, 2 Mn and 4 P, and corners with 2 P. Through its 6 O, Mn shares edges with 2 Pb, and corners with 6 P. Through its 4 O, P shares edges with 2 Pb, and corners with 1 Pb and 3 Mn.", "The relaxed crystal is itself among the listed phases, one from OQMD.", "Occupations of the d shells' natural orbitals, out of 1 for each spin, with U = 1.7 eV on Mn: Mn, majority 0.99 × 3, 0.46, 0.44 and minority 0.31, 0.30, 0.15, 0.14, 0.11."]}, "run_times": {"relaxation_and_ground_state": ["The learned potential PET-OMat, first guess at the structure, which DFT may not use (12 atoms): 16 s on 4 vCPUs (AMD EPYC).", "r²SCAN+U single point, 9 runs: from 9 s (12 atoms, 64 k-points, spin-polarised, light settings) to 24 s (24 atoms, 36 k-points, spin-polarised, light settings) on 4 vCPUs (Intel Xeon), summing to 2.2 min.", "r²SCAN+U single point, 2 runs (24 atoms, spin-polarised, light settings): 5 s (36 k-points) and 9 s (32 k-points) on 16 vCPUs.", "r²SCAN+U relaxation, 4 runs (spin-polarised): from 11 s (12 atoms, 288 k-points, 2 steps) to 20 s (24 atoms, 144 k-points, 4 steps) on 16 vCPUs, summing to 58 s.", "r²SCAN+U single point with band energies, 4 runs (24 atoms, spin-polarised): from 8 s (36 k-points, bands at 12 k-points) to 57 s (144 k-points, bands at 170 k-points) on 16 vCPUs, summing to 2.1 min.", "r²SCAN+U+SOC single point with band energies (24 atoms, 36 k-points, bands at 12 k-points): 55 s on 16 vCPUs (Intel Xeon).", "Together these used 77 vCPU-minutes."]}}